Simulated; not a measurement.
{"formula": "La6MoO12", "space_group": "R-3", "property": "point defect", "of": {"defect": "La on Mo's site"}, "method": {"name": "DD-RSH-CAM supercell at one k-point, with the atoms held where r²SCAN left them after a search in PBEsol, and corrected for its size", "program": "VASP 6.6.1, with our DFT code for the band gap and the permittivities, and pydefect 0.10.1 for the correction", "known_error": "This sort of defect wasn't checked systematically, but donors' levels deeper than 0.1 eV were 0.4 eV from measured ones on average, and anion vacancies' 0.2 eV."}, "notes": ["Charges from +1 to −3 were calculated, in a supercell of 57 atoms whose images lie 9.9 Å apart. There, at one mean-value k-point, away from Γ, VASP relaxed 17 defect structures with PBEsol, and then, with r²SCAN, the best at each charge that the defect held. A relaxation stops, often at its first step in the second functional, once it is predicted to gain under 4 meV more in the first or 8 meV in the second, and that gain is counted. One that runs out of steps may have up to 50 meV left. The size correction (after Kumagai and Oba) uses a static permittivity of 22 to 36 by axis.", "VASP then ran DD-RSH-CAM on four of the defect's structures and on the perfect cell, with the atoms held. Those are the states that were stable in r²SCAN or might become so, with any other spin that lay lowest in PBEsol but that neither of the two could hold, and the hybrid hasn't tested any other charge. The valence-band top is the perfect cell's highest level, moved by r²SCAN's step from its k-point to the true top, and the gap of 4.7 eV is DD-RSH-CAM's by our DFT code. DD-RSH-CAM's share of exact exchange falls from 100% at short range to 22% at long range, which is the inverse of the crystal's electronic permittivity, and is half way between at 0.3 Å. Where a band edge is made of d levels whose shell isn't full, DD-RSH-CAM's gap can be far too wide: by 1 to 3 eV in the monoxides from MnO to NiO (Liu et al., 2020, J. Phys.: Condens. Matter 32, 015502). In our tests it is 0.7 eV too wide in TiO₂, whose shell is empty, and in LiCoO₂, whose cobalt has no moment, it is 6.5 eV where HSE06 gives 4.2.", "This La has no valence electron left to give once the defect's charge is −3, so at −1 the further holes are on the host's atoms. Only the nearest neighbours are listed, so longer bonds may be left out.", "The remaining notes are on the crystal's structure and ground state.", "The gap in r²SCAN is typically 20 to 30% too narrow, by our tests."], "caution": "Some of these results are doubtful; see the notes after them.", "values": {"host_band_gap_eV": 4.7, "stable_charges": [0, -1, -3], "further_charges_may_be_stable": true, "transition_levels": [{"charges": "0/-1", "above_valence_band_eV": null, "below_conduction_band_eV": null}, {"charges": "-1/-3", "above_valence_band_eV": 1.61, "below_conduction_band_eV": 3.1}]}, "structure": {"cell": {"a": 10.294, "c": 9.939}, "sites": [["La", "18f", 0.0482, 0.2566, 0.6486], ["Mo", "3a", 0, 0, 0], ["O", "18f", 0.0375, 0.2277, 0.4046], ["O", "18f", 0.0403, 0.1754, 0.8939]], "relaxed_in": "r²SCAN", "starting_structure": "a calculated one from the Alexandria database"}, "ground_state": {"method": "r²SCAN", "program": "our DFT code", "energy_above_hull_meV_per_atom": 8, "magnetic_order": "none"}, "notes_on_the_results": {"notes": ["As the Fermi level rises through the gap, the defect's charge goes from 0 to −1, then −3. (0/−1) isn't settled: at a charge of 0, its hole might trap itself in so polar a crystal, and no distortion that would trap it was calculated. (−1/−3) lies 1.61 eV above the valence-band top and 3.10 eV below the conduction-band bottom. It takes more than one electron at once (negative U), and there the charge −2 lies 0.13 eV higher. It isn't known whether the defect can turn positive.", "Counting from the valence-band top, the study from r²SCAN's energies, in HSE06's gap of 3.7 eV, has (0/−1) not settled; (−1/−2) unsettled at 0.45 eV; (−2/−3) at 0.96 eV. That puts (−2/−3) 2.76 eV below HSE06's conduction-band bottom. That study's energy at a charge of −2 isn't plain r²SCAN's, whose self-interaction tends to spread a carrier. The trapped hole's energy is taken from its orbital, as calculated in the same structure without that carrier.", "At a charge of −3, it has 6 O at 2.39 Å, where Mo had 6 O at 1.95 Å. At a charge of −1, it has 6 O at 2.26 to 2.41 Å, where Mo had 6 O at 1.95 Å, and lies 0.3 Å off the site, and 2 O atoms have moved 0.7 to 0.8 Å off their sites, and two O have formed a bond of 1.51 Å.", "At a charge of −2, DD-RSH-CAM leaves a force of 0.9 eV/Å, net of any in the perfect cell, on an atom of a localised state that misses being stable by 0.13 eV, so that state might gain up to some tenths of an eV by relaxing. With self-interaction taken out, the study in r²SCAN traps a hole 0.96 eV from the valence-band top, at a charge of −2. Methods can differ by half an eV or more on such a carrier, even on one structure.", "At a charge of −1 at least one starting structure didn't settle, or rearranged the whole cell, and is left out. Where La has a partly filled d or f shell, its levels are less sure, since its structures and spins come from semilocal functionals, and a hybrid too can misplace such a shell."]}, "run_times": {"this_property": ["Our DFT code, r²SCAN DFPT permittivity and Born charges with their ground state (19 atoms, 54 k-points, further k-points of its own for the field's response): 15 s on 16 vCPUs (AMD EPYC).", "Our DFT code, RPA@r²SCAN dielectric matrix at one q-point with its ground state (19 atoms, 4 k-points, 1,268 empty bands, 150 eV screening cutoff): 34 s on 16 vCPUs (AMD EPYC).", "Our DFT code, DD-RSH-CAM single point (19 atoms, 54 k-points): 88 s on 16 vCPUs (AMD EPYC).", "Our DFT code, DD-RSH-CAM's screened stand-in single point with band energies (19 atoms, 54 k-points, bands at 2 k-points): 2.5 min on 16 vCPUs (AMD EPYC).", "Our DFT code, r²SCAN single point (19 atoms, 54 k-points): 9 s on 4 vCPUs (Intel Xeon 6975P-C).", "Our DFT code, HSE06 single point with band energies (19 atoms, 54 k-points, bands at 2 k-points): 2.5 min on 16 vCPUs (AMD EPYC).", "Our DFT code, r²SCAN single point with band energies (19 atoms, 81 k-points, bands at 4 k-points): 19 s on 4 vCPUs (Intel Xeon Platinum 8488C).", "Our DFT code, r²SCAN DFPT Γ-point phonons, permittivity and Born charges with their ground state (19 atoms, 54 k-points, further k-points of its own for the field's response): 2.0 min on 4 vCPUs (Intel Xeon 6975P-C).", "pydefect, finite-size charge corrections, 28 runs: 2 to 5 s each on 4 vCPUs (AMD EPYC), summing to 78 s.", "Its runs, timed or not, include those on the perfect crystal, and the semilocal search for the defect's structures."]}}